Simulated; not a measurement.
{"formula": "Tb2SiI2", "space_group": "P-3m1", "property": "band gap", "method": {"name": "HSE06, without phonons or spin–orbit coupling", "program": "our DFT code", "known_error": "We have no test on a narrow gap among heavy atoms with 4f electrons in the core, and in our tests on 56 compounds of Tl, Pb or Bi, HSE06 without spin–orbit coupling missed the measured gap by 0.5 eV on average, and was usually too wide."}, "notes": ["Real 4f levels can lie within the gap, and absorb light below it.", "The remaining notes are on the crystal's structure and ground state.", "Tb is calculated as trivalent, with its 4f electrons held in the core, so their moment and levels are left out. Its PAW file is pslibrary's, regenerated with an added f projector that was set by agreement with VASP.", "The ground state's values with spin–orbit coupling are our DFT code's without it, plus the changes that VASP finds in r²SCAN, since our DFT code can't add it with our PAW files that hold 4f electrons in the core."], "caution": "Some of these results are doubtful; see the notes after them.", "structure": {"cell": {"a": 4.207, "c": 10.609}, "sites": [["Tb", "2d", "1/3", "2/3", 0.1472], ["Si", "1a", 0, 0, 0], ["I", "2d", "1/3", "2/3", 0.6639]], "relaxed_in": "r²SCAN+rVV10", "starting_structure": "a calculated one from the Open Quantum Materials Database"}, "values": {"band_gap_eV": 0.32, "gap_type": "indirect", "valence_top_at": "Γ", "conduction_bottom_at": "M", "least_direct_gap_eV": 0.74, "least_direct_gap_at": "M", "band_gap_with_spin_orbit_eV": null}, "ground_state": {"method": "r²SCAN+rVV10", "program": "our DFT code", "energy_above_hull_meV_per_atom": 0, "band_gap_eV": 0.13, "band_gap_with_spin_orbit_eV": 0.0, "magnetic_order_without_4f_moments": "none"}, "notes_on_the_results": {"notes": ["The gap with spin–orbit coupling isn't calculated, since our PAW files with 4f electrons in the core are only scalar-relativistic. The change that VASP finds in the ground state's gap can't stand in for it, since that gap is closed or may be inverted.", "Spin–orbit coupling, which is left out, may narrow this gap, or close or invert one so narrow."]}, "run_times": {"this_property": ["Our DFT code, HSE06 single point with band energies, 2 runs (5 atoms, 144 k-points): 1.9 min (bands at 3 k-points) and 4.2 min (bands at 6 k-points) on 16 vCPUs (Intel Xeon)."]}}